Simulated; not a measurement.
{"formula": "Ba2Rh4Sb3As", "space_group": "P-4m2", "property": "magnetic ground state among collinear orders", "method": {"name": "r²SCAN", "program": "dft", "known_error": "On metals with no moment on V to Ni or in an f shell in our tests, it told rightly whether a magnet has a net moment or is an antiferromagnet in 4 of 7, gave moments to 7 of 18 that have no magnetic order, and made weak magnets' moments several times too large. Its competing phases and elements may have used any of our builds. Put on one zero, their energies agreed within 0.13 meV per atom in nine of ten, but about one magnetic run in fifty ended in another state."}, "notes": ["The moments are spins alone, and a site's is that within a sphere whose radius is about 0.4 of its atom's shortest bond.", "A label such as Rh1 counts that element's sites, in the structure's order.", "The values with spin–orbit coupling rest on a further run, with no atom moved and the spins started along c. All the others leave it out.", "The polarisation is averaged over about 0.1 eV.", "The magnetic orders were compared without spin–orbit coupling, which is strong on Rh, and can change which is lowest."], "caution": "Some of these results are doubtful; see the notes after them.", "values": {"magnetic_order": "ferromagnetic", "kind_of_order_is_decided_in_this_method": false, "net_moment_μB_per_formula_unit": 0.72, "magnetisation_T": 0.037, "site_moments_μB": {"Rh1": 0.33, "Rh2": 0.33}, "spin_polarisation_at_fermi_level_percent": 6, "with_spin_orbit": {"sizes_of_spin_moments_μB": {"Rh": {"from": 0.01, "to": 0.33}}, "net_spin_moment_μB_per_formula_unit": 0.71}, "without_it_on_the_same_k_points": {"sizes_of_spin_moments_μB": {"Rh": {"from": 0.01, "to": 0.34}}, "net_spin_moment_μB_per_formula_unit": 0.74}, "list_of_orders": [{"order": "spins opposed in all of the Rh1–Rh1 pairs at 10.51 Å", "energy_meV_per_magnetic_atom": -2.3}, {"order": "parallel spins", "energy_meV_per_magnetic_atom": 0}, {"order": "no moments", "energy_meV_per_magnetic_atom": 7.2}]}, "structure": {"cell": {"a": 4.621, "c": 10.538}, "sites": [["Ba", "2g", 0, 0.5, 0.2579], ["Rh", "1a", 0, 0, 0], ["Rh", "1b", 0.5, 0.5, 0], ["Rh", "2g", 0, 0.5, 0.6121], ["Sb", "1c", 0.5, 0.5, 0.5], ["Sb", "2g", 0, 0.5, 0.8725], ["As", "1d", 0, 0, 0.5]], "relaxed_in": "r²SCAN", "starting_structure": "a calculated one from the Alexandria database"}, "ground_state": {"method": "r²SCAN", "program": "dft", "energy_above_hull_meV_per_atom": 72}, "notes_on_the_results": {"notes": ["By their coarse meshes of k-points, the list's energies can be several meV off.", "The magnetic order is undecided, since the lowest states are too close to rank with confidence. One of them has opposed spins and no net moment, and the values are for another. DFT often gives a metal weak moments that the real one lacks, so this one's may not be real.", "This is the lowest state found from 11 collinear starts. The list's distances and energies, per magnetic atom, are from rougher runs with fewer k-points, on the structure relaxed from parallel spins. With the two compared states relaxed and with the full k-points, the best other state lies 0.1 meV per magnetic atom higher. The atoms that count as magnetic here are half of the Rh."]}}